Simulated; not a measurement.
{"formula": "Mo2BC", "space_group": "Cmcm", "property": "sound speeds, the Debye temperature, and rough estimates of the thermal conductivity", "method": {"name": "Christoffel's equation for sound, starting from the crystal as relaxed in PBE", "program": "dft", "run_in": "PBE", "by_quantity": ["Debye temperature, longitudinal speed of sound, transverse speed of sound: PBE, from the elastic constants"], "in_general": "The elastic constants, from strained cells in the ground state's own method, give the speeds and the Debye temperature. Cahill's model gives the conductivity of a glass, and Slack's formula a rough one for the crystal, with no scattering calculated and the anharmonicity guessed from Poisson's ratio. In our test on 51 measured crystals, with r²SCAN's elastic constants, Slack's was typically off by a factor of 2.6, either way. The ground state's own program gives the stresses. Our own scripts fit the elastic constants to them, and apply the published formulas."}, "values": {"longitudinal_sound_speed_of_a_polycrystal_in_km/s": 8.14, "shear_sound_speed_of_a_polycrystal_in_km/s": 4.68, "Debye_mean_of_the_sound_speeds_in_km/s": 5.18, "highest_sound_speed_in_any_direction_in_km/s": 8.62, "lowest_sound_speed_in_any_direction_in_km/s": 4.36, "acoustic_impedance_of_a_polycrystal_in_MRayl": 69.7, "Debye_temperature_from_the_elastic_constants_in_K": 706, "least_lattice_thermal_conductivity_at_300_K_by_Cahill's_model_in_W/(m_K)": 1.5, "lattice_thermal_conductivity_at_300_K_by_Slack's_formula_in_W/(m_K)": null}, "structure": {"cell": {"a": 3.105, "b": 17.49, "c": 3.069}, "sites": [["Mo", "4c", 0, 0.072, 0.25], ["Mo", "4c", 0, 0.3145, 0.25], ["B", "4c", 0, 0.472, 0.25], ["C", "4c", 0, 0.1912, 0.25]], "relaxed_in": "PBE", "starting_structure": "a calculated one from the Materials Project"}, "notes_on_the_results": {"notes": ["Sound, from the elastic constants by the DFT code's PBE: in a polycrystal 8.14 km/s lengthwise and 4.68 in shear, from a bulk modulus of 318 GPa, a shear modulus of 187 GPa and a density of 8.56 g/cm³. Its acoustic impedance is 69.7 MRayl.", "The three waves' speeds in km/s are 7.84, 5.47 and 4.56 along a; 8.01, 4.56 and 4.49 along b; 8.10, 5.47 and 4.49 along c. Over all directions they range from 4.36 to 8.62.", "Debye temperature: 706 K, from a mean speed of 5.18 km/s, which is over the single crystal's directions and weights the slowest waves most.", "Cahill's model gives 1.50 W/(m K) at 300 K for the conductivity that its lattice would have as a glass, which is roughly the least that it could have.", "In PBE it is a metal, whose electrons carry and scatter heat, so Slack's estimate is left out."]}, "run_times": {"this_calculation": ["PBE relaxation in a fixed cell for the elastic constants, 6 runs (8 atoms, 22×22×22 k-mesh): from 84 s to 2.3 min (both of those: 5 steps) on 16 vCPUs (AMD EPYC), summing to 10 min."]}}